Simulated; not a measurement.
{"formula": "SrPdF4", "space_group": "Fddd", "property": "orbital make-up of the electronic states", "method": {"name": "r²SCAN, with Löwdin's projections of the states", "program": "our DFT code", "known_error": "In our tests on 61 crystals, our DFT code and VASP agreed within 0.05 eV on a centre and 1 point on a share nine times in ten, but another choice of orbitals often changes a share by 10 to 60% of itself, and typically moves a centre by 0.1 eV, or by 0.3 for an early metal's d and 0.7 for a metal's p."}, "notes": ["Our DFT code projects the states on free atoms' orbitals, made orthogonal by Löwdin's method, and our own script averages over energy, so counts and shares are approximate.", "A shell's centre is the mean energy of the middle 80% of its filled states, over all its element's atoms, and its marks are the means around their 10% and 90% points. Its count includes its share of the bonds, so a formally empty shell has one too.", "What a shell has below the lowest energy that is counted, as in the 2s bands of N, O and F, is left out, so its count can be short.", "Energies are from the valence-band top, and states are counted down to −12 eV. A shell may have gaps between its marks, so its centre is a mean and needn't be a level. Weight in a distant band can pull a mark far out, and the centre too.", "The shares of the highest filled and the lowest empty state are means over any states that are degenerate with them. Those within 0.3 eV can differ, since a flatter band nearby can outweigh that state.", "The rest of the states lies in shells that aren't named, such as most elements' outer s, or in no orbital, as between the atoms. Most metals' empty p shells aren't projected on, so their neighbours' counts and shares take in part of that weight.", "The empty d shell of Sr is projected on for the shares, and not for the counts.", "The d shell of Sr is wide enough to take in part of the neighbours' states, so its weight in the filled states can be too high.", "The remaining notes are on the crystal's structure and ground state.", "In our tests on compounds of Rh, Ir, Pd, Pt or Au with oxygen or a halogen, the gap in r²SCAN was typically 30 to 50% narrower than HSE06's, which may itself be too wide."], "caution": "The crystal's structure or ground state is in some doubt; see the notes after the results.", "values": {"filled_shells": {"Pd 4d": {"electrons_per_atom": 8.4, "centre_eV": -1.36, "lower_mark_eV": -5.6, "upper_mark_eV": -0.1}, "F 2p": {"electrons_per_atom": 5.7, "centre_eV": -4.5, "lower_mark_eV": -5.9, "upper_mark_eV": -3.0}}, "shares_within_0.3_eV_of_the_valence_band_top_percent": {"Pd 4d": 80, "F 2p": 14, "Sr 4d": 1, "the rest": 5}, "shares_within_0.3_eV_of_the_conduction_band_bottom_percent": {"Pd 4d": 64, "F 2p": 29, "Sr 4d": 1, "the rest": 5}, "shares_of_the_highest_filled_state_percent": {"Pd 4d": 77, "F 2p": 18, "the rest": 5}, "shares_of_the_lowest_empty_state_percent": {"Pd 4d": 65, "F 2p": 27, "Sr 4d": 2, "the rest": 6}}, "structure": {"origin_choice": 2, "cell": {"a": 7.092, "b": 8.965, "c": 11.418}, "sites": [["Sr", "8a", 0.125, 0.125, 0.125], ["Pd", "8b", 0.125, 0.125, 0.625], ["F", "32h", 0.0819, 0.3503, 0.9937]], "relaxed_in": "r²SCAN", "starting_structure": "a calculated one from the Alexandria database"}, "ground_state": {"method": "r²SCAN", "program": "our DFT code", "energy_above_hull_meV_per_atom": 74, "magnetic_order": "none"}, "notes_on_the_results": {"notes": ["The remaining notes are on the crystal's structure and ground state.", "The crystal lies 74 meV per atom above another structure of this formula, one from the Materials Project in space group I4/mcm."]}, "run_times": {"this_property": ["Our DFT code, r²SCAN single point with density of states, 2 runs (12 atoms, 5×5×5 k-mesh, 11×11×11 k-mesh for the density of states): 9 to 16 s each on 16 vCPUs (AMD EPYC).", "Of these, the runs added for the analysis of the shells (methods run: r²SCAN) used 4.3 vCPU-minutes.", "Of these, the runs added for the analysis of the band edges (methods run: r²SCAN) used 2.4 vCPU-minutes.", "A calculation may also rest on runs that weren't added for it."]}}